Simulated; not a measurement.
{"formula": "Cr2NiRh", "space_group": "Pmmn", "property": "Bader charges", "method": {"name": "r²SCAN, with Bader's analysis of the density", "program": "our DFT code", "known_error": "In our tests on over 100 crystals, our DFT code's and VASP's mean charges of an element differed by 0.01 e in the median, and by about 0.3 e at most, in perchlorates, where our DFT code's match a calculation with all the electrons."}, "notes": ["A Bader charge is not an oxidation state: in a salt it's usually smaller, and in an alloy it also counts how the atoms share the space.", "Our own script averages the atoms' charges, and gives any maximum of the density on a bond between two like atoms of a non-metal or metalloid to those atoms.", "Electrons between the atoms, as in an electride, count as an atom's unless the density has a maximum there.", "The remaining notes are on the crystal's structure and ground state.", "r²SCAN puts the magnetic metals Cr, Fe and Co too low in energy beside many of their compounds, so one that has been made can seem unstable, most of all where that element is among its competing phases.", "r²SCAN can give a metal moments that are too large, or that the real one lacks, and can choose the wrong order.", "r²SCAN's large moments on Cr made several metals' volumes over 5% too large in our tests."], "structure": {"origin_choice": 2, "cell": {"a": 4.208, "b": 5.223, "c": 4.609}, "sites": [["Cr", "4e", 0.25, 0.0006, 0.1713], ["Ni", "2a", 0.25, 0.25, 0.6715], ["Rh", "2b", 0.25, 0.75, 0.6605]], "relaxed_in": "r²SCAN", "starting_structure": "a calculated one from the Alexandria database"}, "values": {"mean_charges_e": {"Cr": 0.7, "Ni": -0.45, "Rh": -0.95}, "mean_basin_volumes_Å3": {"Cr": 10.6, "Ni": 12.6, "Rh": 16.9}}, "ground_state": {"method": "r²SCAN", "program": "our DFT code", "energy_above_hull_meV_per_atom": 16, "magnetic_order": "antiferromagnetic"}, "run_times": {"this_property": ["Our DFT code, r²SCAN single point with Bader charges (16 atoms, 432 k-points, spin-polarised): 41 s on 16 vCPUs (AMD EPYC)."]}}